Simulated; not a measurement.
{"formula": "Fe3RhPt2", "space_group": "P4/mmm", "property": "magnetic ground state among collinear orders", "method": {"name": "r²SCAN", "program": "dft", "known_error": "On metals of V to Ni other than oxides and halides in our tests, it told rightly whether a magnet has a net moment or is an antiferromagnet in 82 of 96, made strong magnets' net moments 14% too large on average, and gave moments to 13 of 22 that have no magnetic order. Its competing phases and elements may have used any of our builds. Put on one zero, their energies agreed within 0.13 meV per atom in nine of ten, but about one magnetic run in fifty ended in another state."}, "notes": ["The moments are spins alone, and a site's is that within a sphere whose radius is about 0.4 of its atom's shortest bond.", "A label such as Fe1 counts that element's sites, in the structure's order.", "The values with spin–orbit coupling rest on a further run, with no atom moved and the spins started along c. All the others leave it out.", "r²SCAN puts the magnetic metals Cr, Fe and Co too low in energy beside many of their compounds, so one that has been made can seem unstable, most of all where that element is among its competing phases.", "Plain r²SCAN's moments in the antiferromagnetic metals that we tested were about right where the measured ones are large, but 1 to 2 μB too high where those are about 2 μB or less. Plain r²SCAN also gives moments, small or large, to many metals that have no magnetic order."], "caution": "Some of these results are doubtful; see the notes after them.", "structure": {"cell": {"a": 2.78, "c": 10.607}, "sites": [["Fe", "1a", 0, 0, 0], ["Fe", "2g", 0, 0, 0.341], ["Rh", "1d", 0.5, 0.5, 0.5], ["Pt", "2h", 0.5, 0.5, 0.1689]], "relaxed_in": "r²SCAN", "starting_structure": "a calculated one from the Alexandria database"}, "values": {"magnetic_order": "antiferromagnetic", "kind_of_order_is_decided_in_this_method": true, "net_moment_μB_per_formula_unit": 0.0, "site_moments_μB": {"Fe1": [3.36, -3.36], "Fe2": [3.31, -3.31]}, "with_spin_orbit": {"sizes_of_spin_moments_μB": {"Fe": 3.31}}, "without_it_on_the_same_k_points": {"sizes_of_spin_moments_μB": {"Fe": 3.32}}, "list_of_orders": [{"order": "the ground state's order (spins opposed in all of the Fe1–Fe1 pairs at 2.79 Å, all of the Fe2–Fe2 pairs at 3.37 Å and all of the Fe1–Fe2 pairs at 3.63 Å)", "energy_meV_per_magnetic_atom": -0.7}, {"order": "parallel spins", "energy_meV_per_magnetic_atom": 0}, {"order": "spins opposed in half of the Fe1–Fe1 pairs at 2.79 Å, none of the Fe2–Fe2 pairs at 3.37 Å and none of the Fe1–Fe2 pairs at 3.63 Å", "energy_meV_per_magnetic_atom": 10.3}]}, "ground_state": {"method": "r²SCAN", "program": "dft", "energy_above_hull_meV_per_atom": 31}, "notes_on_the_results": {"notes": ["By their coarse meshes of k-points, the list's energies can be several meV off.", "Spins are opposed in all of the Fe1–Fe1 pairs at 2.78 Å and in all of the Fe2–Fe2 pairs at 2.78 Å.", "This is the lowest state found from 16 collinear starts. The list's distances and energies, per Fe, are from rougher runs with fewer k-points, on the structure relaxed from parallel spins. With the two compared states relaxed and with the full k-points, this state lies 13.8 meV per Fe below parallel spins. The list leaves out further states, from +17.6 up.", "This order ends lower than in the list, after a relaxation that shifts atoms by up to 0.05 Å."]}}